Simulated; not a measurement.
{"conductor": "Re (hcp)", "boundary": "(20-21)[1-210] symmetric tilt boundary", "disorientation_deg": 30, "series": ["The resistance of grain boundaries in Re (hcp): symmetric tilt about [1-210]", "The resistance of grain boundaries in Re (hcp): twins by 180° about the boundary's normal", "The resistance of the (20-21)[1-210] symmetric tilt boundary in hcp conductors"], "method": "Landauer transmission at zero bias between two semi-infinite perfect crystals, from plane-wave PAW DFT in our DFT code, in r²SCAN, PBEsol, LAK (the meta-GGA of Lebeda, Aschebrock and Kümmel) and PBEsol+SOC (with spin–orbit coupling), all on one structure. The junction's potential comes from a slab of 84 atoms, with about 15 Å or more of each crystal, k-points that span 38 Å or more, a Gaussian smearing of 0.1 eV and no search for lower electronic states. Each crystal's potential comes from a bulk run of its own. The plane waves fade out smoothly around 420 eV in r²SCAN, 330 eV in PBEsol, 570 eV in LAK and 330 eV in PBEsol+SOC. The conductance per area, G, is averaged over the electrons' energies at 300 K, with the atoms at rest, and is summed over 1,492 inequivalent k-points in r²SCAN, which the program refined. With G₁ and G₂ the perfect crystals' ballistic conductances, the specific resistance is 1/G − (1/G₁ + 1/G₂)/2, a formula that takes the arriving electrons' directions to be randomised. 1 fΩ m² is 10⁻¹⁵ Ω m². In r²SCAN, PBEsol, LAK and PBEsol+SOC we left out the program's second self-consistent run, at 300 K and on refined k-points.", "structure_found_by": "The clean boundary is flat, ordered and at 0 K. 3,169 trials on interatomic potentials, ranked by the learned potential PET-MAD, proposed its forms. r²SCAN relaxed the best in a periodic bicrystal, whose boundaries are about 12 Å apart, and this is the lowest that ended soundly, or the simplest that ties with it. It was then set between two perfect crystals at r²SCAN's lattice, which were held at the offset of that bicrystal's grains, and r²SCAN relaxed the 19 Å between them again, in a slab with about 7 Å or more of each.", "tests": "On 15 ordered grain boundaries in 11 conductors, 25 Å of each crystal in the slab changed the resistance by at most 0.5%. Relaxing a region about 10 Å thicker around each of those boundaries changed its resistance by at most 2%. As a second code, SIESTA with TBtrans repeated 200 of our smaller ordered boundaries in PBEsol, on the same structures and by the same formula. Of those, 95 had a guest, and 183 were drawn at random. It gave no result on 2 more. Our DFT code's whole resistance differed from SIESTA's by a median 1.3%, and by at most 20%.", "lab_check": "This method missed its lab check. As a share of what measured polycrystals show for each boundary crossed, which is itself uncertain by up to twofold, the median resistance of clean coincidence boundaries was about 90% in Al, 20% in Cu and 20% in Ni. Against less certain measurements it was about 50% in Au and 80% in Mo. Aluminium's coherent twin resisted 9 times as much as in its one measurement, in each of two programs. Earlier studies by this method missed too, as real boundaries in bulk metals resisted more than the calculated ones.", "results": {"r²SCAN": {"specific_resistance_fOhm_m2": 0.921, "conductance_per_fOhm_m2": 0.5566, "perfect_crystal's_ballistic_conductance_per_fOhm_m2": 1.14, "percent_of_channels_reflected": 51.3, "program's_estimate_of_the_k_sum's_error_in_the_conductance_percent": 0.7}, "PBEsol": {"specific_resistance_fOhm_m2": 0.882, "conductance_per_fOhm_m2": 0.578, "perfect_crystal's_ballistic_conductance_per_fOhm_m2": 1.18, "percent_of_channels_reflected": 51.0, "program's_estimate_of_the_k_sum's_error_in_the_conductance_percent": 0.6}, "LAK": {"specific_resistance_fOhm_m2": 1.01, "conductance_per_fOhm_m2": 0.5112, "perfect_crystal's_ballistic_conductance_per_fOhm_m2": 1.06, "percent_of_channels_reflected": 51.7, "program's_estimate_of_the_k_sum's_error_in_the_conductance_percent": 0.7}, "PBEsol+SOC": {"specific_resistance_fOhm_m2": 1.1, "conductance_per_fOhm_m2": 0.4678, "perfect_crystal's_ballistic_conductance_per_fOhm_m2": 0.961, "percent_of_channels_reflected": 51.3, "program's_estimate_of_the_k_sum's_error_in_the_conductance_percent": 0.8}}, "range_across_methods_as_percent_of_their_mean": 22.0, "resistivity_that_one_such_boundary_across_a_line_every_10_nm_would_add_uOhm_cm": {"r²SCAN": 9.21, "PBEsol": 8.82, "LAK": 10.1, "PBEsol+SOC": 11.0}, "copper_calculated_likewise": {"boundary": "Σ5 (210)[001] symmetric tilt boundary", "specific_resistance_fOhm_m2": {"r²SCAN": 0.142, "PBEsol": 0.14, "LAK": 0.146}, "this_boundary's_over_that": {"r²SCAN": 6.5, "PBEsol": 6.3, "LAK": 6.9}}, "the_boundary": {"about": "In r²SCAN, for the clean boundary in the periodic bicrystal. A bond joins atoms within 3.32 Å. An atom is disturbed if its neighbours lie, as a root mean square, over a tenth of the shortest bond from their places in either grain.", "lattice_constants_A": [2.758, 2.758, 4.462], "energy_J_m2": 0.938, "excess_volume_A3_per_A2": 0.08, "repeat's_area_A2": 25.5, "the_boundary's_plane_is": "no mirror or glide plane", "disturbed_atoms_per_nm2": 23.5, "net_bonds_missing_per_nm2": 3.9, "shortest_distances_A": {"bicrystal": {"Re–Re": 2.47}, "bulk": {"Re–Re": 2.74}}}, "its_electrons": {"method": "r²SCAN", "percent_reflected_at_0.15_eV_below_the_Fermi_level_at_it_and_0.15_eV_above": [53, 51, 51], "least_and_most_Bader_charge_e": {"between_the_crystals": {"Re": [-0.05, 0.05]}, "in_the_lower_crystal": {"Re": 0.0}}}, "structure": {"repeat_in_the_plane_A": [[2.7583, 0.0, 0.0], [-1.3791, 9.2381, 0.0]], "lower_crystal": {"fills_the_heights_below_A": 2.038, "vectors_A": [[-2.7583, 0.0, 0.0], [-1.3791, -9.2381, 0.0], [0.0, -4.3102, 1.1537]], "atoms_A": [["Re", 0.445, 8.164, 5.98], ["Re", 1.825, 10.525, 6.172]]}, "atoms_between_A": [["Re", 0.448, 2.622, 2.51], ["Re", 1.827, 4.98, 2.717], ["Re", -0.928, 7.554, 3.676], ["Re", 1.824, 0.667, 3.866], ["Re", 1.829, 3.248, 4.823], ["Re", 0.455, 5.6, 5.025], ["Re", 0.448, 8.175, 5.991], ["Re", 0.44, 1.276, 6.164], ["Re", 0.459, 3.867, 7.129], ["Re", -0.903, 6.229, 7.339], ["Re", -0.945, 8.783, 8.33], ["Re", 1.793, 1.879, 8.423], ["Re", 1.895, 4.515, 9.424], ["Re", 0.539, 6.812, 9.672], ["Re", 1.721, 0.246, 10.626], ["Re", 0.316, 2.577, 10.652], ["Re", 0.757, 5.009, 11.899], ["Re", -0.654, 7.366, 11.916], ["Re", 1.07, 2.312, 12.982], ["Re", 2.404, 0.016, 13.268], ["Re", 0.866, 6.6, 14.13], ["Re", -0.503, 4.277, 14.252], ["Re", 2.333, 1.71, 15.323], ["Re", -0.433, 8.585, 15.515], ["Re", -0.472, 6.01, 16.429], ["Re", 0.915, 3.672, 16.614], ["Re", 0.937, 1.083, 17.606], ["Re", 0.928, 7.962, 17.805], ["Re", 0.926, 5.39, 18.739], ["Re", -0.446, 3.044, 18.936], ["Re", 2.314, 0.46, 19.906], ["Re", -0.45, 7.337, 20.11]], "upper_crystal": {"fills_the_heights_above_A": 20.578, "vectors_A": [[2.7583, 0.0, 0.0], [1.3791, 9.2381, 0.0], [0.0, 4.3102, 1.1537]], "atoms_A": [["Re", 0.934, 1.074, 17.598], ["Re", -0.445, -1.287, 17.79]]}}, "run_times": ["r²SCAN relaxation between two leads, in our DFT code (56 atoms): 12 s on one H100.", "r²SCAN transmission in our DFT code (84 atoms): 127 s on one H100.", "PBEsol transmission in our DFT code (84 atoms): 126 s on one H100.", "LAK transmission in our DFT code (84 atoms): 171 s on one H100.", "PBEsol+SOC transmission in our DFT code (84 atoms): 532 s on one H100."]}